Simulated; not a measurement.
{"formula": "NiZr2S4", "space_group": "C2/m", "property": "magnetic ground state among collinear orders", "method": {"name": "r²SCAN", "program": "dft", "known_error": "On metals of V to Ni other than oxides and halides in our tests, it told rightly whether a magnet has a net moment or is an antiferromagnet in 82 of 96, made strong magnets' net moments 14% too large on average, and gave moments to 13 of 22 that have no magnetic order. Its competing phases and elements may have used any of our builds. Put on one zero, their energies agreed within 0.13 meV per atom in nine of ten, but about one magnetic run in fifty ended in another state."}, "notes": ["The moments are spins alone, and a site's is that within a sphere whose radius is about 0.4 of its atom's shortest bond.", "A label such as S2 counts that element's sites, in the structure's order.", "Plain r²SCAN's moments in the antiferromagnetic metals that we tested were about right where the measured ones are large, but 1 to 2 μB too high where those are about 2 μB or less. Plain r²SCAN also gives moments, small or large, to many metals that have no magnetic order.", "Without a U, r²SCAN can turn an insulating sulfide or selenide with moments into a metal, as r²SCAN did GaV₄S₈ in our tests, though most such metals had no gap in HSE06 either."], "caution": "Some of these results are doubtful; see the notes after them.", "structure": {"cell": {"a": 13.118, "b": 3.578, "c": 6.212, "beta": 117.67}, "sites": [["Ni", "2a", 0, 0, 0], ["Zr", "4i", 0.2595, 0, 0.2569], ["S", "4i", 0.1158, 0, 0.7978], ["S", "4i", 0.3809, 0, 0.721]], "relaxed_in": "r²SCAN", "starting_structure": "a calculated one from the Alexandria database"}, "values": {"magnetic_order": "antiferromagnetic", "kind_of_order_is_decided_in_this_method": true, "net_moment_μB_per_formula_unit": 0.0, "site_moments_μB": {"Ni": [0.8, -0.8], "Zr": [0.05, -0.05], "S2": [0.05, -0.05]}, "list_of_orders": [{"order": "the ground state's order (spins opposed in none of the Ni–Ni pairs at 3.58 Å, all at 6.22 Å and all at 6.78 Å)", "energy_meV_per_magnetic_atom": -21}, {"order": "spins opposed in half of the Ni–Ni pairs at 3.58 Å, half at 6.22 Å and 1/4 at 6.78 Å", "energy_meV_per_magnetic_atom": -2.7}, {"order": "parallel spins", "energy_meV_per_magnetic_atom": 0}, {"order": "spins opposed in half of the Ni–Ni pairs at 3.58 Å, all at 6.22 Å and 3/4 at 6.78 Å", "energy_meV_per_magnetic_atom": 5.3}, {"order": "spins opposed in all of the Ni–Ni pairs at 3.58 Å, all at 6.22 Å and half at 6.78 Å", "energy_meV_per_magnetic_atom": 19.7}]}, "ground_state": {"method": "r²SCAN", "program": "dft", "energy_above_hull_meV_per_atom": 86}, "notes_on_the_results": {"notes": ["By their coarse meshes of k-points, the list's energies can be several meV off.", "The crystal lies 86 meV per atom above another structure of this formula, one from the Materials Project in space group Cm.", "Spins are parallel out to 3.58 Å, and opposed in all of the Ni–Ni pairs at 6.21 Å and in all at 6.80 Å.", "This is the lowest state found from nine collinear starts. The list's distances and energies, per Ni, are from rougher runs with fewer k-points, on the structure relaxed from parallel spins. With the two compared states relaxed and with the full k-points, this state lies 22 meV per Ni below parallel spins. The list leaves out further states, from +15.9 up."]}}